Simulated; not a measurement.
{"series": "A vacancy of O, in a stack of amorphous Al₂O₃ between Mo(110) electrodes with 6.2 more O per nm², by its depth", "what_changes": "its depth", "about": "These values are gathered from the members' own records, and the series may have further members that aren't given here. A pair of members is compared in the methods that have both. The methods disagree on it if two put it in opposite orders, each by more than any stated margin, and it's otherwise too close to tell if one is within that margin. Signs are counted likewise. A percentage is null where the mean size is within the margin. Agreement between methods doesn't show that they're right.", "quantities": [{"quantity": "the formation energy at the electrode's Fermi level, with atoms from their elements, in eV", "methods_and_checks": ["Plane-wave PAW DFT, with waves that fade out about a cutoff of 510 eV and end at 561, a shifted 2×2×1 k-mesh and 0.2 eV of Gaussian smearing, extrapolated to none. The meta-GGA r²SCAN relaxed all the atoms, and so did the screened hybrid HSE06 for a defect that was put over 3.5 Å into the oxide. The other values, with the meta-GGA LAK's and the GGA PBEsol's, are single points on r²SCAN's structures. Each functional's last run had a search for lower electronic states, and a free spin unless a note says otherwise. A hybrid gives the oxide the widest gap of these, and is the least suited to the metal. Against 10 measured barriers for electrons, in stacks with stoichiometric interfaces, HSE06 was 1.34 eV off on average (42% of their size), mostly too low. That failed our check, as it did no better between like cases than predicting no change. Against 8 measured barriers for electrons, in stacks with oxidised interfaces, HSE06 was 0.80 eV off on average (25% of their size), mostly too low. That failed our check, as it did no better between like cases than predicting no change. A defect's shift of the barrier had the measured sign in 9 of 9 cases in HSE06, as a median over sites, though 7 of those medians were under 0.1 eV. No formation energy or size of a shift was checked. The members also differ in their sites' own bonding. The cell is neutral, so any charge on the defect comes from the electrodes, whose Fermi level sets it. Every value is for this cell's 8.9 × 10¹³ defects per cm², with no correction to a lone defect. Inside the oxide that density favours smaller charges, lowers a positive defect's levels and raises a negative one's. No value has vibrations or temperature. "], "members": [{"member": "1.2 Å from the electrode's outer plane at interface 1, where O150 had three Mo and one Al", "HSE06": 3.67, "LAK": 3.83, "r²SCAN": 3.91, "PBEsol": 3.84}, {"member": "3.7 Å from the electrode's outer plane at interface 1, in the amorphous Al₂O₃, where O249 had three Al", "note": "The functionals give it different charges, as the electrode's gain shows, and so different shifts. In HSE06 the bonding also changed over 5 Å from the defect (Mo71–O247, Mo80–O165 and O147–Al201), which is particular to this model, and the bands' shifts include that dipole. The barrier's shift is this form's, and not the defect's in general. In r²SCAN another form is 0.08 eV higher, and at this cell's density shifts it by +0.22 eV instead of −0.01.", "HSE06": 6.8, "LAK": 7.03, "r²SCAN": 7.08}, {"member": "6.0 Å from the electrode's outer plane at interface 1, in the amorphous Al₂O₃, where O141 had three Al", "note": "Its charge state is +2 in HSE06, LAK and r²SCAN. In HSE06 and r²SCAN the bonding also changed over 5 Å from the defect (Mo75–Al197, Mo71–O247 and Mo80–O165), which is particular to this model, and the bands' shifts include that dipole. Atoms there moved by up to 1.0 Å, so in another cell the energy could differ by half an eV or more. By a continuum model that is good to about a factor of two, with a charge of +2 its periodic copies raise the formation energy by roughly 0.3 eV, against a lone defect's between the same electrodes.", "HSE06": 5.02, "LAK": 5.67, "r²SCAN": 5.54}, {"member": "8.2 Å from the electrode's outer plane at interface 1, in the amorphous Al₂O₃, where O139 had three Al", "note": "Its charge state is 0 in HSE06, LAK and r²SCAN. It's only metastable here: a relaxation in which the vacancy hopped or its surroundings rebonded gave a lower formation energy, of about 5.87 eV in r²SCAN.", "HSE06": 6.62, "LAK": 6.82, "r²SCAN": 6.88}, {"member": "9.6 Å from the electrode's outer plane at interface 2, in the amorphous Al₂O₃, where O137 had three Al", "note": "Its charge state is 0 in HSE06, LAK and r²SCAN. In HSE06 and r²SCAN the bonding also changed over 5 Å from the defect (7 bonds), which is particular to this model, and the bands' shifts include that dipole. Atoms there moved by up to 1.2 Å, so in another cell the energy could differ by half an eV or more.", "HSE06": 5.89, "LAK": 6.43, "r²SCAN": 6.37}, {"member": "7.5 Å from the electrode's outer plane at interface 2, in the amorphous Al₂O₃, where O244 had three Al", "note": "Its charge state is +2 in HSE06, LAK and r²SCAN. In HSE06 and r²SCAN the bonding also changed over 5 Å from the defect (Al120–O193, Al135–O231 and Mo3–O231), which is particular to this model, and the bands' shifts include that dipole. In LAK charge 0 is only 0.05 eV higher. By a continuum model that is good to about a factor of two, with a charge of +2 its periodic copies raise the formation energy by roughly 0.5 eV, against a lone defect's between the same electrodes.", "HSE06": 6.3, "LAK": 6.81, "r²SCAN": 6.59}, {"member": "5.9 Å from the electrode's outer plane at interface 2, in the amorphous Al₂O₃, where O83 had three Al", "note": "Its charge state is 0 in HSE06, LAK and r²SCAN.", "HSE06": 6.47, "LAK": 6.65, "r²SCAN": 6.72}, {"member": "3.9 Å from the electrode's outer plane at interface 2, in the amorphous Al₂O₃, where O114 had three Al", "note": "In HSE06 and r²SCAN the bonding also changed over 5 Å from the defect (Al186–O212 and Mo3–O231), which is particular to this model, and the bands' shifts include that dipole.", "HSE06": 5.34, "LAK": 5.79, "r²SCAN": 5.64}, {"member": "1.2 Å from the electrode's outer plane at interface 2, where O254 had three Mo and one Al", "HSE06": 3.93, "LAK": 4.17, "r²SCAN": 4.23, "PBEsol": 3.97}], "agreement": {"margin": 0.05, "all methods": {"on_each_member's_sign": {"agree": 9, "disagree": 0}, "on_each_pair's_order": {"agree": 34, "disagree": 1, "too_close_to_tell": 1}}, "LAK against HSE06": {"on_each_member's_sign": {"agree": 9, "disagree": 0}, "on_each_pair's_order": {"agree": 34, "disagree": 1, "too_close_to_tell": 1}, "mean_difference": 0.351, "mean_absolute_difference_as_percent_of_the_mean_size": 6.3, "mean_absolute_difference_in_changes_between_members_as_percent_of_their_mean_size": 15.9}, "r²SCAN against HSE06": {"on_each_member's_sign": {"agree": 9, "disagree": 0}, "on_each_pair's_order": {"agree": 36, "disagree": 0}, "mean_difference": 0.324, "mean_absolute_difference_as_percent_of_the_mean_size": 5.8, "mean_absolute_difference_in_changes_between_members_as_percent_of_their_mean_size": 7.8}, "PBEsol against HSE06": {"on_each_member's_sign": {"agree": 2, "disagree": 0}, "on_each_pair's_order": {"agree": 1, "disagree": 0}, "mean_difference": 0.105, "mean_absolute_difference_as_percent_of_the_mean_size": 2.8, "mean_absolute_difference_in_changes_between_members_as_percent_of_their_mean_size": 50.0}}}, {"quantity": "the shift of the electron barrier at the nearer interface, in eV", "methods_and_checks": ["Plane-wave PAW DFT, with waves that fade out about a cutoff of 510 eV and end at 561, a shifted 2×2×1 k-mesh and 0.2 eV of Gaussian smearing, extrapolated to none. The meta-GGA r²SCAN relaxed all the atoms, and so did the screened hybrid HSE06 for a defect that was put over 3.5 Å into the oxide. The other values, with the meta-GGA LAK's and the GGA PBEsol's, are single points on r²SCAN's structures. Each functional's last run had a search for lower electronic states, and a free spin unless a note says otherwise. A hybrid gives the oxide the widest gap of these, and is the least suited to the metal. Against 10 measured barriers for electrons, in stacks with stoichiometric interfaces, HSE06 was 1.34 eV off on average (42% of their size), mostly too low. That failed our check, as it did no better between like cases than predicting no change. Against 8 measured barriers for electrons, in stacks with oxidised interfaces, HSE06 was 0.80 eV off on average (25% of their size), mostly too low. That failed our check, as it did no better between like cases than predicting no change. A defect's shift of the barrier had the measured sign in 9 of 9 cases in HSE06, as a median over sites, though 7 of those medians were under 0.1 eV. No formation energy or size of a shift was checked. The members also differ in their sites' own bonding. The cell is neutral, so any charge on the defect comes from the electrodes, whose Fermi level sets it. Every value is for this cell's 8.9 × 10¹³ defects per cm², with no correction to a lone defect. Inside the oxide that density favours smaller charges, lowers a positive defect's levels and raises a negative one's. No value has vibrations or temperature. "], "members": [{"member": "1.2 Å from the electrode's outer plane at interface 1, where O150 had three Mo and one Al", "HSE06": -0.03, "LAK": -0.05, "r²SCAN": -0.03, "PBEsol": -0.01}, {"member": "3.7 Å from the electrode's outer plane at interface 1, in the amorphous Al₂O₃, where O249 had three Al", "note": "The functionals give it different charges, as the electrode's gain shows, and so different shifts. In HSE06 the bonding also changed over 5 Å from the defect (Mo71–O247, Mo80–O165 and O147–Al201), which is particular to this model, and the bands' shifts include that dipole. The barrier's shift is this form's, and not the defect's in general. In r²SCAN another form is 0.08 eV higher, and at this cell's density shifts it by +0.22 eV instead of −0.01.", "HSE06": 1.1, "LAK": -0.01, "r²SCAN": -0.01}, {"member": "3.9 Å from the electrode's outer plane at interface 2, in the amorphous Al₂O₃, where O114 had three Al", "note": "In HSE06 and r²SCAN the bonding also changed over 5 Å from the defect (Al186–O212 and Mo3–O231), which is particular to this model, and the bands' shifts include that dipole.", "HSE06": -0.4, "LAK": -0.48, "r²SCAN": -0.47}, {"member": "1.2 Å from the electrode's outer plane at interface 2, where O254 had three Mo and one Al", "HSE06": -0.05, "LAK": -0.05, "r²SCAN": -0.06, "PBEsol": -0.05}], "agreement": {"margin": 0.02, "all methods": {"on_each_member's_sign": {"agree": 2, "disagree": 0, "too_close_to_tell": 2}, "on_each_pair's_order": {"agree": 4, "disagree": 0, "too_close_to_tell": 2}}, "LAK against HSE06": {"on_each_member's_sign": {"agree": 3, "disagree": 0, "too_close_to_tell": 1}, "on_each_pair's_order": {"agree": 5, "disagree": 0, "too_close_to_tell": 1}, "mean_difference": -0.302, "mean_absolute_difference_as_percent_of_the_mean_size": 76.6, "mean_absolute_difference_in_changes_between_members_as_percent_of_their_mean_size": 75.0}, "r²SCAN against HSE06": {"on_each_member's_sign": {"agree": 3, "disagree": 0, "too_close_to_tell": 1}, "on_each_pair's_order": {"agree": 4, "disagree": 0, "too_close_to_tell": 2}, "mean_difference": -0.297, "mean_absolute_difference_as_percent_of_the_mean_size": 75.3, "mean_absolute_difference_in_changes_between_members_as_percent_of_their_mean_size": 75.0}, "PBEsol against HSE06": {"on_each_member's_sign": {"agree": 1, "disagree": 0, "too_close_to_tell": 1}, "on_each_pair's_order": {"agree": 0, "disagree": 0, "too_close_to_tell": 1}, "mean_difference": 0.01, "mean_absolute_difference_as_percent_of_the_mean_size": 25.0, "mean_absolute_difference_in_changes_between_members_as_percent_of_their_mean_size": 100.0}}}]}